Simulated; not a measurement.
{"formula": "SmZrF7", "space_group": "P2_1/c", "property": "Bader charges", "method": {"name": "r²SCAN, with Bader's analysis of the density", "program": "our DFT code", "known_error": "In our tests on ten compounds of lanthanides with 4f in the core, our DFT code's charge on the lanthanide was 0.03 to 0.08 e higher than VASP's, and no other element's differed by more."}, "notes": ["A Bader charge is not an oxidation state: in a salt it's usually smaller, and in an alloy it also counts how the atoms share the space.", "Our own script averages the atoms' charges, and gives any maximum of the density on a bond between two like atoms of a non-metal or metalloid to those atoms.", "The remaining notes are on the crystal's structure and ground state.", "Sm is calculated as trivalent, with its 4f electrons held in the core, so their moment and levels are left out. Its PAW file is pslibrary's, regenerated with an added f projector that was set by agreement with VASP.", "Sm's empty 4f level may really lie below the conduction band, and narrow the gap.", "The gap in r²SCAN is usually too narrow, unless a real 4f level lies inside it."], "structure": {"cell": {"a": 9.145, "b": 5.727, "c": 12.311, "beta": 117.97}, "sites": [["Sm", "4e", 0.1862, 0.2423, 0.2663], ["Zr", "4e", 0.2731, 0.7451, 0.0441], ["F", "4e", 0.0253, 0.7391, 0.9428], ["F", "4e", 0.0339, 0.587, 0.733], ["F", "4e", 0.2554, 0.5418, 0.172], ["F", "4e", 0.2689, 0.02, 0.1444], ["F", "4e", 0.28, 0.0474, 0.4541], ["F", "4e", 0.2861, 0.5414, 0.4194], ["F", "4e", 0.4785, 0.2318, 0.3612]], "relaxed_in": "r²SCAN", "starting_structure": "a calculated one from the Materials Project"}, "values": {"mean_charges_e": {"Sm": 2.45, "Zr": 2.91, "F": -0.77}, "mean_basin_volumes_Å3": {"Sm": 14.5, "Zr": 9.8, "F": 15.9}}, "ground_state": {"method": "r²SCAN", "program": "our DFT code", "energy_above_hull_meV_per_atom": 21, "magnetic_order_without_4f_moments": "none"}, "notes_on_the_results": {"notes": ["The basins leave out 5% of the cell, where the density is under 0.001 electrons per bohr³."]}, "run_times": {"this_property": ["Our DFT code, r²SCAN single point with Bader charges (36 atoms, 72 k-points): 37 s on 16 vCPUs (Intel Xeon)."]}}